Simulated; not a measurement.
{"film": "amorphous InGaZnO₄ (cooled at 3 K/ps)", "defect": "an oxygen vacancy", "method": "Plane-wave PAW DFT in VASP 6.6.1, with the potentials In_d, Ga_d_GW, Zn, O and H, at 450 eV, in a periodic amorphous cell of about 72 metal atoms, made self-consistent at the one k-point (¼, ¼, ¼). Each run begins with a rough one in PBEsol, which in a charged cell gives a BRMIX warning, as it starts from neutral atoms. Every run is a single point at a structure that r²SCAN relaxed in our DFT code, in a cell that a learned potential had quenched. A defect's structure is a minimum from a search about one site. It needn't be the lowest there, nor its charge the stable one. The cell has one defect for about 100 O, and a uniform background cancels any charge. Its O are matched to the perfect film's by the least movement, which also names any vacant site, and a distance from the defect is from the nearest of that site and its H. r²SCAN and LAK are meta-GGAs, and HSE06 is a screened hybrid. A quadrupole coupling, as NMR sees it, is C_Q = eQV_zz/h, where V_zz is the largest principal value in size of the electric field gradient at the nucleus, with the atoms at rest and no spin. η is that tensor's asymmetry, from 0 to 1, and near 1 the sign of C_Q means little. Q is 2.85783 for ²H, −25.58 for ¹⁷O, 772 for ¹¹⁵In, 107 for ⁷¹Ga and 122 for ⁶⁷Zn, in mb (Pyykkö, Mol. Phys. 116, 1328, 2018), the last good to 8%. The cores are frozen, so their polarisation is left out. The atoms described are any H, any hydroxyl's O, the nearest metal to any H on metal and, where electrons are trapped, the nearby metal or pair of metals whose spheres gain most s electrons in r²SCAN. Beside an H, those must also match the metals that hold the electrons in our DFT code. If that leaves no O or no metal, the most changed one is added, which is that within 4 Å whose 1s level the defect moves most, up or down. In, Ga and Zn count as bonded to O within 2.65, 2.35 and 2.5 Å, and to H within 2.45, 2.2 and 2.25, and H to O within 1.3.", "film's_making": "The film is modelled by 8 cubic, periodic and stoichiometric cells of 168 atoms, with no surface and no hydrogen of their own. A learned potential cooled each from a melt, at 3 K/ps from 1,900 to 700 K, at no pressure. r²SCAN relaxed the cells to zero pressure, though a cube keeps a shear stress of about 1 GPa, and aged them: it put a vacancy (neutral, and +2) or a proton at each O, or a hydride beside each metal atom, relaxed, undid that and relaxed again, and kept any form that was over 0.04 eV lower with no O–O or metal–metal bond. A wider search can still find lower ones. A sputtered or ALD film isn't made so, and its structure may differ.", "known_errors": "Against PySCF's r²SCAN with all electrons in 11 small molecules, the gradients at In, Ga and Zn were on average 10 to 12% too small with the usual potentials, and 2 to 4% with semicore ones, which free the next s and p shells. With either they were about 4% too small at O, and 3% too large at H. In four cells of amorphous InGaZnO₄, semicore potentials raised In's by 10%, Ga's by 9% and Zn's by 4%. No value here is corrected for that. In five defects' cells with the usual potentials, a cutoff of 600 eV or four k-points moved an element's in r²SCAN by under 1% on average. No larger cell was tried, and no second code has repeated a film.", "lab_check": "Against seven measured couplings of Zn, Ga and O in crystalline oxides and hydroxides, r²SCAN's median miss was 20%, which misses our bar of 15%, LAK's 20% and HSE06's 18%. r²SCAN's were 20 to 26% too small at three Ga, 43% at the one Zn, and up to 17% too large at three O. With semicore potentials, which we tried afterwards, its median miss was 18%. We found none at In or H, or in a film.", "series": "Quadrupole couplings: oxygen vacancies in amorphous InGaZnO₄ (cooled at 3 K/ps)", "cell": {"name": "cell 2, site 106, from a later search", "atoms_with_no_defect": "In24 Ga24 Zn24 O96", "side_Å": 12.95, "film's_density_g/cm³": 5.88}, "charge": "+2", "metals_about_the_vacant_site_in_the_perfect_film": "In2Zn2", "atoms_within_4_Å_of_the_defect_or_described_below,_by_their_numbers_in_this_cell,_xyz_in_Å": "the vacant site: 0.00 0.00 0.00; O 113: -0.91 -1.35 -0.27; O 154: 1.31 -0.08 1.06; Zn 60: -2.06 0.13 -0.60; In 18: -0.46 -1.26 1.73; In 22: 0.35 1.76 1.38; O 165: -1.34 1.92 -0.03; Zn 68: 2.49 -0.22 -0.41; Ga 36: 0.14 -2.32 -1.37; O 108: -1.01 0.57 2.60; O 119: 1.92 -1.87 -1.43; Zn 55: -1.10 2.33 -2.06; O 163: -2.24 0.83 -2.50; O 164: 2.91 1.29 -1.56; O 138: 0.73 2.63 -2.40; O 100: 1.50 3.31 0.47; O 124: -0.69 -2.17 -3.01; O 149: -2.28 -2.56 1.93", "about_this_form": ["The perfect film here is a lower form of the cell, to which the search for this defect led.", "The film doesn't go back once this defect is undone, so its changes include a lasting rearrangement."], "nuclei": [{"nucleus": "¹⁷O of atom 163", "is": "the most changed O within 4 Å", "neighbours_(and_how_many_O_each_metal_has)": "Zn at 1.94 Å (4 O), Zn at 2.03 Å (4 O), Zn at 2.11 Å (4 O), In at 2.13 Å (6 O)", "from_the_defect_Å": 3.46, "in_the_perfect_film": "Zn at 1.91 Å (4 O), Zn at 1.97 Å (4 O), In at 2.02 Å (6 O)", "moved_from_there_Å": 0.25, "in_the_perfect_film_in_r²SCAN": {"C_Q_MHz": -3.24, "η": 0.79}, "C_Q_MHz": {"r²SCAN": -3.15, "LAK": -2.95, "HSE06": -3.33}, "η": {"r²SCAN": 0.44, "LAK": 0.45, "HSE06": 0.42}}, {"nucleus": "¹¹⁵In of atom 22", "is": "the most changed metal within 4 Å", "neighbours": "O at 2.11, 2.13, 2.17, 2.20, 2.28 and 2.44 Å; nearest metal Zn at 3.05 Å", "from_the_defect_Å": 2.27, "in_the_perfect_film": "O at 2.11, 2.17, 2.17, 2.18 and 2.19 Å; nearest metal Zn at 2.94 Å", "moved_from_there_Å": 0.59, "in_the_perfect_film_in_r²SCAN": {"C_Q_MHz": 139, "η": 0.39}, "C_Q_MHz": {"r²SCAN": 135, "LAK": 134, "HSE06": 142}, "η": {"r²SCAN": 0.93, "LAK": 0.92, "HSE06": 0.94}}], "other_atoms_within_4_Å": {"columns": "the atom (and its neighbours), its distance from the defect in Å, C_Q in MHz in the perfect film in r²SCAN, the same here in r²SCAN, LAK and HSE06, and η here in r²SCAN", "rows": ["O 113 (InGaZn, was In2Ga) 1.65 4.30 5.72 5.37 5.92 0.54", "O 154 (In2Zn, was In2Zn2) 1.69 2.04 5.01 4.66 5.24 0.18", "Zn 60 (4 O) 2.15 -17.9 19.6 20.0 20.0 0.40", "In 18 (5 O) 2.19 189 -201 -198 -211 0.90", "O 165 (In2Zn2, was InZn3) 2.34 -3.56 1.87 1.69 2.06 0.78", "Zn 68 (4 O) 2.54 25.1 24.2 24.7 25.0 0.72", "Ga 36 (4 O) 2.70 17.1 14.5 14.6 15.1 0.46", "O 108 (In3Zn) 2.84 2.21 1.54 1.40 1.73 0.83", "O 119 (InGaZn2) 3.04 -2.89 -3.27 -3.14 -3.36 0.34", "Zn 55 (4 O) 3.30 29.4 20.6 20.9 21.2 0.81", "O 164 (Ga2Zn) 3.54 4.88 5.52 5.15 5.67 0.19", "O 138 (InGaZn) 3.64 4.67 3.68 3.42 3.83 0.33", "O 100 (InGa2) 3.66 5.91 5.23 4.91 5.44 0.44", "O 124 (In2GaZn) 3.78 2.28 2.14 2.05 2.29 0.62", "O 149 (In4, was In3) 3.93 2.84 2.85 2.69 2.97 0.54"]}, "run_times": ["r²SCAN ground state, with core levels and field gradients, in VASP, 2 runs (167 to 168 atoms): 559 to 573 s each on 16 vCPUs (AMD EPYC, Intel Xeon).", "LAK ground state, with core levels and field gradients, in VASP (167 atoms): 778 s on 16 vCPUs (Intel Xeon).", "HSE06 ground state, with core levels and field gradients, in VASP (167 atoms): 2,979 s on 16 vCPUs (Intel Xeon)."]}